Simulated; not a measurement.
{"formula": "Hf3TiS8", "space_group": "R-3m", "property": "refractive index and optical absorption", "method": {"name": "r²SCAN+rVV10 by independent particles, moved to HSE06's gap, without excitons, local fields, phonons or spin–orbit coupling", "program": "dft", "known_error": "In our tests on 54 crystals with direct gaps over 1.2 eV, it missed the refractive index measured below the gap by 3% on average, while Abbe numbers were about a quarter too high, and absorption near the edge was often only half the measured."}, "notes": ["Local fields would lower the index and the absorption most for light polarised perpendicular to its layers. In our tests on four layered semiconductors, that index less the one within the layers was 0.2 to 0.6 too high, so a large birefringence may be half the real one, and a small one many times too small or of the wrong sign.", "The onsets share the error of HSE06's gap. In our tests on 150 semiconductors to which it gave 1 to 4 eV, HSE06 missed the measured gap by 0.3 eV on average, and was up to about 1 eV too narrow in ionic ones."], "caution": "Some of these results are doubtful; see the notes after them.", "structure": {"cell": {"a": 7.165, "c": 17.959}, "sites": [["Hf", "9d", 0.5, 0, 0.5], ["Ti", "3b", 0, 0, 0.5], ["S", "6c", 0, 0, 0.2476], ["S", "18h", 0.1615, 0.8385, 0.579]], "relaxed_in": "r²SCAN+rVV10", "starting_structure": "a calculated one from the Alexandria database"}, "values": {"refractive_index_at_long_wavelengths": 2.92, "electronic_permittivity": 8.55, "refractive_index_at_589_nm": 3.43, "refractive_index_at_589_nm_by_polarisation": {"across c": 3.66, "along c": 2.91}, "birefringence_at_long_wavelengths": 0.523, "birefringence_at_589_nm": 0.753, "abbe_number": null, "onset_of_direct_absorption_at_1_per_μm_eV": 1.5, "onset_above_band_gap_eV": 0.11, "onset_of_direct_absorption_at_10_per_μm_eV": 2.38, "direct_absorption_at_589_nm_per_μm": 4.7, "efficiency_of_an_ideal_solar_cell_0.5_μm_thick_by_direct_absorption_percent": 29.1}, "ground_state": {"method": "r²SCAN+rVV10", "program": "dft", "energy_above_hull_meV_per_atom": 21, "magnetic_order": "none"}, "notes_on_the_results": {"notes": ["Every transition is moved up by 0.54 eV, which makes the least direct gap 1.39 eV, as in HSE06. That is also its band gap.", "The transition across r²SCAN+rVV10's least direct gap, at Γ, is weak: its Kane energy 2|p|²/m is 0.22 eV, as a mean over polarisations (0.33 across c and 0.00 along c). Several states lie at each end, and the Kane energy is summed over those at one end. The first transition at that point whose mean Kane energy is 1 eV or more lies 0.91 eV higher.", "Some polarisation reaches 1 per μm at 1.47 eV, and at 1.89 eV all of them do, a spread of 0.42 eV. By axis, it is first reached at 1.47 eV across c and 1.89 eV along c.", "Up to 8 eV, the mean ε₂, smoothed, has peaks of 15 at 2.9 eV and 7.8 at 6.7 eV.", "Light of 589 nm lies above the direct gap, so the index there is the real part of a complex one, which we haven't tested and which can change fast with the wavelength. The mean index rises by 0.6128 from 656 to 486 nm, for an Abbe number of 4.0, which doesn't count, since the crystal absorbs at or near those wavelengths.", "Sunlight (AM1.5G) offers 33.2 mA/cm² above the band gap of 1.39 eV, of which a film 500 nm thick on a mirror, with no reflection at its front, absorbs 29.0. With only the radiative loss of a perfect absorber with that gap, a film's efficiency would be 29.1%.", "Spin–orbit coupling, which is left out, narrows the least direct gap by 0.08 eV, and may move the onsets by as much.", "The remaining notes are on the crystal's structure and ground state.", "The crystal's relaxation began in space group C2/m with 12 atoms in the primitive cell, and ended within 0.03 Å of the higher symmetry of space group R-3m.", "At its size, the gap in r²SCAN+rVV10 is typically 20 to 40% too narrow, by our tests, and can be under half the real one."]}, "run_times": {"this_property": ["HSE06 single point with band energies (12 atoms, 60 k-points, bands at 7 k-points): 41 s on 16 vCPUs (AMD EPYC).", "r²SCAN+rVV10 single point with independent-particle optics, 2 runs (12 atoms, 5×5×5 k-mesh): 15 s (1 k-point for the optics, 38 empty bands) and 7.1 min (71 empty bands) on 16 vCPUs (AMD EPYC).", "Together these used 2.1 vCPU-hours."]}}